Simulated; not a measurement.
{"formula": "CaCu3Ga2", "space_group": "Cmcm", "property": "electric field gradients and quadrupole couplings", "method": {"name": "r²SCAN", "program": "dft", "known_error": "In our tests on 74 crystals, 83 quadrupole couplings of various elements lay typically 10% from the measured ones, and within 25% four times in five, though small ones can be far off."}, "notes": ["The gradients are for atoms at rest. Vzz is the tensor's principal value of largest size. A coupling is the size of eQVzz/h, for the isotope's tabulated quadrupole moment Q (Stone, IAEA, INDC(NDS)-0833, 2021). A site's number counts its element's sites in the structure's order."], "caution": "Some of these results are doubtful; see the notes after them.", "structure": {"cell": {"a": 9.641, "b": 8.124, "c": 5.101}, "sites": [["Ca", "4c", 0, 0.1861, 0.25], ["Cu", "4c", 0, 0.5656, 0.25], ["Cu", "8g", 0.1892, 0.7679, 0.25], ["Ga", "8e", 0.2816, 0, 0]], "relaxed_in": "r²SCAN", "starting_structure": "a calculated one from the Alexandria database"}, "values": {"sites": {"Ca": {"Vzz_1e21_V_per_m2": 1.51, "asymmetry": 0.25, "isotope": "43Ca", "quadrupole_coupling_size_MHz": 1.49, "highest_NQR_line_MHz": 0.317}, "Cu1": {"Vzz_1e21_V_per_m2": 2.12, "asymmetry": 0.85, "Vzz_axis": "along b", "isotope": "63Cu", "quadrupole_coupling_size_MHz": 11.3, "highest_NQR_line_MHz": 6.27}, "Cu2": {"Vzz_1e21_V_per_m2": 2.78, "asymmetry": 0.75, "Vzz_axis": "at 88° to its shortest bond (to Ga)", "isotope": "63Cu", "quadrupole_coupling_size_MHz": 14.8, "highest_NQR_line_MHz": 8.06}, "Ga": {"Vzz_1e21_V_per_m2": -3.71, "asymmetry": 0.23, "isotope": "69Ga", "quadrupole_coupling_size_MHz": 15.3, "highest_NQR_line_MHz": 7.73}}}, "ground_state": {"method": "r²SCAN", "program": "dft", "energy_above_hull_meV_per_atom": 45, "magnetic_order": "none"}, "notes_on_the_results": {"notes": ["By Löwdin's projections, Cu1's d orbitals hold 9.75 electrons, and dxy + dx²−y² − (dxz + dyz)/2 − dz² is −0.05, with z along the axis of Vzz; Cu2's d orbitals hold 9.73 electrons, and dxy + dx²−y² − (dxz + dyz)/2 − dz² is −0.06, with z along the axis of Vzz. These counts move charge from anions to cations, so they compare only between sites with like neighbours, and to about 0.03 electron. A positive imbalance makes Vzz more positive, but uneven p orbitals, which aren't counted, often outweigh it.", "At Ca and Ga, a coarser mesh of k-points may change the gradient by up to a quarter, or by 0.04 × 10²¹ V/m² where it is small.", "Where the asymmetry is near 1, Vzz's sign and axis say little.", "The remaining notes are on the crystal's structure and ground state.", "Another structure of this formula, one from Alexandria in space group P6/mmm, lies 28 meV per atom below the crystal."]}, "run_times": {"this_property": ["r²SCAN single point with electric field gradients (12 atoms, 1,000 k-points): 14 s on 16 vCPUs (AMD EPYC).", "r²SCAN single point with electric field gradients (12 atoms, 448 k-points): 52 s on 4 vCPUs (Intel Xeon).", "r²SCAN single point (12 atoms, 448 k-points): 71 s on 4 vCPUs (Intel Xeon).", "Together these used 12 vCPU-minutes."]}}